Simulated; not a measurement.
{"formula": "Ca3AgAl3Sn2", "space_group": "P-62m", "property": "Bader charges", "method": {"name": "r²SCAN, with Bader's analysis of the density", "program": "our DFT code", "known_error": "In our tests on over 100 crystals, our DFT code's and VASP's mean charges of an element differed by 0.01 e in the median, and by about 0.3 e at most, in perchlorates, where our DFT code's match a calculation with all the electrons."}, "notes": ["A Bader charge is not an oxidation state: in a salt it's usually smaller, and in an alloy it also counts how the atoms share the space.", "Our own script averages the atoms' charges, and gives any maximum of the density on a bond between two like atoms of a non-metal or metalloid to those atoms.", "Electrons between the atoms, as in an electride, count as an atom's unless the density has a maximum there.", "The values leave out spin–orbit coupling."], "structure": {"cell": {"a": 7.287, "c": 4.575}, "sites": [["Ca", "3f", 0.4179, 0, 0], ["Ag", "1a", 0, 0, 0], ["Al", "3g", 0.7736, 0, 0.5], ["Sn", "2d", "1/3", "2/3", 0.5]], "relaxed_in": "r²SCAN", "starting_structure": "a calculated one from the Alexandria database"}, "values": {"mean_charges_e": {"Ca": 1.34, "Ag": -1.58, "Al": 0.39, "Sn": -1.81}, "mean_basin_volumes_Å3": {"Ca": 14.4, "Ag": 30.2, "Al": 19.3, "Sn": 39.5}}, "ground_state": {"method": "r²SCAN", "program": "our DFT code", "energy_above_hull_meV_per_atom": 12, "magnetic_order": "none"}, "run_times": {"this_property": ["Our DFT code, r²SCAN single point with Bader charges (9 atoms, 539 k-points): 23 s on 4 vCPUs (AMD EPYC)."]}}